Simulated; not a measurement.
{"formula": "VMnRuIr", "space_group": "F-43m", "property": "orbital make-up of the electronic states", "method": {"name": "r²SCAN, with Löwdin's projections of the states", "program": "our DFT code", "known_error": "In our tests on 61 crystals, our DFT code and VASP agreed within 0.05 eV on a centre and 1 point on a share nine times in ten, but another choice of orbitals often changes a share by 10 to 60% of itself, and typically moves a centre by 0.1 eV, or by 0.3 for an early metal's d and 0.7 for a metal's p."}, "notes": ["Our DFT code projects the states on free atoms' orbitals, made orthogonal by Löwdin's method, and our own script averages over energy, so counts and shares are approximate.", "A shell's centre is the mean energy of the middle 80% of its filled states, over all its element's atoms, and its marks are the means around their 10% and 90% points. Its count includes its share of the bonds, so a formally empty shell has one too.", "Energies are from the Fermi level, and states are counted down to −12 eV, or −17 for V 3d. A shell may have gaps between its marks, so its centre is a mean and needn't be a level. Weight in a distant band can pull a mark far out, and the centre too.", "Densities of states are of both spins, and are converged to about 5%, except beside narrow peaks and in dips. Those at the Fermi level are averaged over about 0.1 eV, so beside a steep edge they take in its tail.", "The rest of the states lies in shells that aren't named, such as most elements' outer s, or in no orbital, as between the atoms. Most metals' empty p shells aren't projected on, so their neighbours' counts and shares take in part of that weight.", "These states are calculated without spin–orbit coupling, which would split Ir 5d.", "The remaining notes are on the crystal's structure and ground state.", "A non-collinear magnetic order, of which none was calculated, may be lower.", "r²SCAN can give a metal moments that are too large, or that the real one lacks, and can choose the wrong order."], "caution": "The crystal's structure or ground state is in some doubt; see the notes after the results.", "values": {"filled_shells": {"V 3d": {"electrons_per_atom": 3.8, "centre_eV": -2.89, "lower_mark_eV": -5.3, "upper_mark_eV": -0.7}, "Mn 3d": {"electrons_per_atom": 5.5, "centre_eV": -3.06, "lower_mark_eV": -5.3, "upper_mark_eV": -1.1}, "Ru 4d": {"electrons_per_atom": 7.4, "centre_eV": -3.08, "lower_mark_eV": -5.4, "upper_mark_eV": -1.1}, "Ir 5d": {"electrons_per_atom": 8.0, "centre_eV": -3.88, "lower_mark_eV": -5.5, "upper_mark_eV": -1.5}}, "states_at_the_fermi_level_per_eV_per_atom": 0.27, "mean_states_per_eV_per_atom_in_ranges_from_the_fermi_level": {"−1.5 to 0 eV": 0.7, "−0.3 to 0 eV": 0.22, "0 to 0.3 eV": 0.28, "0 to 1.5 eV": 1.46}, "shares_at_the_fermi_level_percent": {"V 3d": 41, "Ru 4d": 16, "Mn 3d": 16, "Ir 5d": 13, "the rest": 13}, "states_at_the_fermi_level_per_eV_per_atom_of_its_element": {"V 3d": 0.45, "Mn 3d": 0.18, "Ru 4d": 0.18, "Ir 5d": 0.14}}, "structure": {"cell": {"a": 6.025}, "sites": [["V", "4a", 0, 0, 0], ["Mn", "4b", 0.5, 0.5, 0.5], ["Ru", "4c", 0.25, 0.25, 0.25], ["Ir", "4d", 0.75, 0.75, 0.75]], "relaxed_in": "r²SCAN", "starting_structure": "a calculated one from the Alexandria database"}, "ground_state": {"method": "r²SCAN", "program": "our DFT code", "energy_above_hull_meV_per_atom": 8, "magnetic_order": "antiferromagnetic", "kind_of_order_is_decided_in_this_method": false}, "notes_on_the_results": {"notes": ["Within 1.5 eV of the Fermi level the density of states, per eV and atom and averaged over about 0.1 eV, is highest (2.35) at +0.95 eV. It stays above half of that from +0.38 to +1.38 eV. Within 1.5 eV of the Fermi level it is lowest (0.21) at −0.20 eV.", "The remaining notes are on the crystal's structure and ground state.", "The magnetic order is undecided, since the lowest states are too close to rank with confidence.", "In its magnetic order, a distortion shifts atoms by up to 0.02 Å, which is averaged out in the structure that is given."]}, "run_times": {"this_property": ["Our DFT code, r²SCAN single point with density of states (16 atoms, 10×10×10 k-mesh, 18×18×18 k-mesh for the density of states, spin-polarised): 4.6 min on 16 vCPUs (AMD EPYC)."]}}